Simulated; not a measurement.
{"material": "amorphous Ti₀.₆Si₀.₄O₂ on SiGe", "family": "amorphous insulators on silicon, germanium and other cubic channels", "design": {"channel": "SiGe", "host": "Ti", "guest": "Si", "share": 0.4, "nitrogen": 0}, "what": "one periodic stack of amorphous Ti₀.₆Si₀.₄O₂ and SiGe(001), with two interfaces", "formula": "Ti25Ge44O100Si61", "method": "A stack is periodic, with two abrupt interfaces on SiGe(001), and has no native oxide, interlayer, hydrogen or fixed charge. The insulator has just enough extra anions to take the electrons of the faces' cut bonds. The channel is an unstrained, ordered cell of eight atoms, and not a random alloy. The insulator was melted and quenched between the faces by the learned potential PET-MAD, with every mass set to 25 u, under restraints that keep the channel whole, its back bonds free of anions, the anions apart and the film unpolarised. Then r²SCAN relaxed it for up to about eight steps at one k-point, with the channel's inner planes held, and lined up the two sides by the potentials at their atoms. The insulator's edges are medians over 6 cells of the glass alone, which PET-MAD quenched and r²SCAN relaxed. They are from PBE0 with 1/ε∞ of exact exchange, in one snapshot of PET-MAD's zero-point and 300 K vibrations. The channel's edges are HSE06's at r²SCAN's lattice, with the valence edge raised as spin–orbit coupling raises r²SCAN's. The code is our DFT code, but for the channel's lattice and spin–orbit shift and the glass's ε∞, which are VASP's.", "check_against_measurements": {"summary": "This method failed its check, against internal photoemission from one group on 12 channels and photoemission from seven groups on silicon. Between channels, a change in the insulator's conduction edge over the channel's valence edge was 0.68 eV off (root mean square), where 0.5 was allowed and predicting no change gives 0.70. A change of insulator was 0.69 eV off for electrons, against 0.64, and 0.87 for holes, against 0.92. Without silica, both were about twice as far off as predicting no change. Against internal photoemission, the conduction edges of insulators other than silica lay 0.5 eV too low on silicon, on average, and 0.5 eV too high on germanium. Barriers for holes were 0.7 eV too high on average, and Al₂O₃'s and HfO₂'s on silicon 0.9 to 2.3 eV too high. Nine of the alloy channels weren't compared, SiGe among them. The channel's gap, which the barrier for electrons subtracts, is unchecked, as are the density, the permittivity and the bonds.", "properties": {}}, "caveats": ["The potential feels no long-range field, and it sets where the ions near the interface end up, and so the interface's dipole. Melting eight pairs again in r²SCAN moved their mean barriers by up to 0.7 eV, and the standard errors leave that out.", "A stack has a gap if r²SCAN gives it over 0.3 eV at its one k-point. The others are averaged in, and the mean is unsound if they are the majority.", "By our own rule, a cell is partly crystallised if its cations' strongest Bragg peak is over half a perfect crystal's. Glassy ones have 0.15 to 0.4 of it, and some lie between.", "The hybrid's gaps of these glasses can miss those of real films by about 2 eV either way. Silica's is 9.9 eV against a measured 8.9 (Afanas'ev and Stesmans, 2000)."], "this_stack": {"electron_barrier_ev": 2.194, "hole_barrier_ev": 3.044, "r2scan_gap_at_one_k_point_ev": 0.446}, "mean_of_all_stacks": {"electron_barrier_ev": 1.053, "hole_barrier_ev": 4.185, "percent_with_a_gap": 60.0}, "partly_crystallised": false, "strongest_bragg_peak_of_the_cations": 0.283, "mean_atom_of_the_channel_faces": {"bonds_to_insulator_anions": 1.875, "bonds_to_insulator_cations": 0.0, "bonds_along_the_face": 0.0, "share_with_under_four_bonds": 0.125}, "largest_force_left_ev_angstrom": 0.293, "quench_ps": 13.8, "structure_from_learned_potential": {"lattice_angstrom": [[11.106, 0.0, 0.0], [0.0, 11.106, 0.0], [0.0, 0.0, 34.609]], "sites_fractional": [["Si", 0.9786, 0.9663, 0.4046], ["Ge", 0.2644, 0.262, 0.4007], ["Si", 0.0231, 0.5173, 0.3966], ["Ge", 0.2386, 0.7138, 0.3986], ["Si", 0.5343, 0.9994, 0.4067], ["Ge", 0.7328, 0.233, 0.4097], ["Si", 0.4666, 0.4739, 0.4019], ["Ge", 0.7568, 0.7736, 0.4014], ["Si", 0.1232, 0.3722, 0.3587], ["Ge", 0.3863, 0.111, 0.3657], ["Si", 0.1187, 0.8663, 0.3632], ["Ge", 0.3776, 0.6098, 0.3564], ["Si", 0.6156, 0.367, 0.3646], ["Ge", 0.8773, 0.1216, 0.3654], ["Si", 0.624, 0.8801, 0.3578], ["Ge", 0.8751, 0.6271, 0.3617], ["Si", 0.9989, 0.2441, 0.3222], ["Ge", 0.2459, 0.9979, 0.324], ["Si", 0.0006, 0.7483, 0.3209], ["Ge", 0.2435, 0.4952, 0.318], ["Si", 0.4996, 0.2443, 0.3226], ["Ge", 0.7512, 0.0049, 0.3206], ["Si", 0.5018, 0.7475, 0.321], ["Ge", 0.7416, 0.4967, 0.3238], ["Si", 0.1223, 0.125, 0.2808], ["Ge", 0.3778, 0.375, 0.2808], ["Si", 0.1223, 0.625, 0.2808], ["Ge", 0.3778, 0.875, 0.2808], ["Si", 0.6223, 0.125, 0.2808], ["Ge", 0.8778, 0.375, 0.2808], ["Si", 0.6223, 0.625, 0.2808], ["Ge", 0.8778, 0.875, 0.2808], ["Si", 0.0027, 0.0, 0.2407], ["Ge", 0.2472, 0.25, 0.2407], ["Si", 0.0027, 0.5, 0.2407], ["Ge", 0.2472, 0.75, 0.2407], ["Si", 0.5027, 0.0, 0.2407], ["Ge", 0.7472, 0.25, 0.2407], ["Si", 0.5027, 0.5, 0.2407], ["Ge", 0.7472, 0.75, 0.2407], ["Si", 0.1223, 0.375, 0.2006], ["Ge", 0.3778, 0.125, 0.2006], ["Si", 0.1223, 0.875, 0.2006], ["Ge", 0.3778, 0.625, 0.2006], ["Si", 0.6223, 0.375, 0.2006], ["Ge", 0.8778, 0.125, 0.2006], ["Si", 0.6223, 0.875, 0.2006], ["Ge", 0.8778, 0.625, 0.2006], ["Si", 0.0027, 0.25, 0.1605], ["Ge", 0.2472, 0.0, 0.1605], ["Si", 0.0027, 0.75, 0.1605], ["Ge", 0.2472, 0.5, 0.1605], ["Si", 0.5027, 0.25, 0.1605], ["Ge", 0.7472, 0.0, 0.1605], ["Si", 0.5027, 0.75, 0.1605], ["Ge", 0.7472, 0.5, 0.1605], ["Si", 0.1223, 0.125, 0.1203], ["Ge", 0.3778, 0.375, 0.1203], ["Si", 0.1223, 0.625, 0.1203], ["Ge", 0.3778, 0.875, 0.1203], ["Si", 0.6223, 0.125, 0.1203], ["Ge", 0.8778, 0.375, 0.1203], ["Si", 0.6223, 0.625, 0.1203], ["Ge", 0.8778, 0.875, 0.1203], ["Si", 0.9979, 0.0019, 0.0772], ["Ge", 0.2517, 0.2428, 0.0802], ["Si", 0.0014, 0.5022, 0.0824], ["Ge", 0.2457, 0.7527, 0.082], ["Si", 0.5059, 0.0055, 0.0805], ["Ge", 0.7438, 0.2453, 0.0782], ["Si", 0.5068, 0.4998, 0.0814], ["Ge", 0.7508, 0.7471, 0.0792], ["Si", 0.1124, 0.3662, 0.046], ["Ge", 0.3983, 0.14, 0.0378], ["Si", 0.127, 0.8732, 0.0392], ["Ge", 0.3838, 0.6307, 0.0459], ["Si", 0.617, 0.3767, 0.0387], ["Ge", 0.8603, 0.1139, 0.0346], ["Si", 0.6253, 0.8787, 0.0425], ["Ge", 0.8928, 0.6284, 0.039], ["Si", 0.9765, 0.267, 0.0035], ["Ge", 0.2852, 0.9847, 0.0053], ["Si", 0.0543, 0.7115, 0.999], ["Ge", 0.2479, 0.4975, 0.0142], ["Si", 0.4651, 0.3103, 0.9921], ["Ge", 0.7332, 0.9579, 0.9853], ["Si", 0.4839, 0.7726, 0.006], ["Ge", 0.7769, 0.477, 0.004], ["Ti", 0.0301, 0.4711, 0.7295], ["O", 0.4623, 0.6023, 0.6525], ["O", 0.862, 0.2467, 0.8278], ["O", 0.6902, 0.6243, 0.6973], ["O", 0.7105, 0.6327, 0.7748], ["Ti", 0.5017, 0.7069, 0.6919], ["O", 0.3545, 0.775, 0.7013], ["O", 0.9433, 0.7863, 0.7818], ["Si", 0.9849, 0.9158, 0.5884], ["O", 0.1714, 0.815, 0.908], ["Si", 0.3836, 0.6519, 0.6166], ["O", 0.6725, 0.0967, 0.8236], ["Ti", 0.1153, 0.4759, 0.8219], ["O", 0.4965, 0.1262, 0.8958], ["O", 0.8566, 0.8033, 0.7058], ["O", 0.1545, 0.1791, 0.9031], ["O", 0.2632, 0.8758, 0.8405], ["O", 0.46, 0.3483, 0.8746], ["O", 0.4796, 0.017, 0.6238], ["O", 0.3309, 0.7382, 0.4383], ["Si", 0.7464, 0.5114, 0.5335], ["O", 0.3992, 0.7967, 0.6114], ["Si", 0.5371, 0.2632, 0.9032], ["Ti", 0.7665, 0.1608, 0.866], ["O", 0.3194, 0.2337, 0.6468], ["O", 0.7755, 0.6803, 0.6104], ["O", 0.0637, 0.2126, 0.971], ["O", 0.4947, 0.9086, 0.4397], ["O", 0.0529, 0.6251, 0.7406], ["O", 0.3687, 0.3754, 0.4172], ["O", 0.5594, 0.7003, 0.974], ["O", 0.7522, 0.7456, 0.9307], ["O", 0.0506, 0.4099, 0.7785], ["O", 0.9457, 0.9317, 0.6335], ["O", 0.1136, 0.788, 0.6816], ["Ti", 0.3289, 0.0785, 0.629], ["O", 0.3774, 0.8595, 0.9903], ["O", 0.6788, 0.2713, 0.892], ["Ti", 0.3691, 0.1411, 0.7554], ["O", 0.9767, 0.2108, 0.475], ["O", 0.3698, 0.2121, 0.8028], ["O", 0.8662, 0.8804, 0.5634], ["O", 0.0871, 0.2049, 0.6753], ["O", 0.386, 0.2932, 0.7228], ["O", 0.0849, 0.427, 0.4926], ["O", 0.1445, 0.2646, 0.5553], ["Si", 0.2956, 0.8321, 0.8839], ["O", 0.7184, 0.0081, 0.8943], ["O", 0.7668, 0.4663, 0.6471], ["O", 0.9738, 0.5689, 0.6247], ["O", 0.4307, 0.588, 0.5774], ["Ti", 0.3319, 0.8574, 0.7928], ["O", 0.6485, 0.3911, 0.71], ["O", 0.4799, 0.6878, 0.5017], ["O", 0.7397, 0.9032, 0.7697], ["O", 0.037, 0.0413, 0.5714], ["O", 0.5303, 0.1088, 0.7519], ["Ti", 0.6058, 0.0079, 0.7867], ["O", 0.2432, 0.6245, 0.625], ["O", 0.3503, 0.4, 0.9874], ["O", 0.8741, 0.8745, 0.4191], ["O", 0.1288, 0.5409, 0.5611], ["Si", 0.15, 0.1173, 0.554], ["O", 0.8839, 0.3679, 0.9872], ["O", 0.0745, 0.7981, 0.5867], ["O", 0.6231, 0.1095, 0.4174], ["O", 0.0568, 0.9889, 0.7132], ["O", 0.474, 0.5586, 0.7297], ["Ti", 0.7448, 0.7749, 0.5697], ["Si", 0.8326, 0.5454, 0.6145], ["Si", 0.5172, 0.6933, 0.875], ["O", 0.3357, 0.4445, 0.5195], ["O", 0.0544, 0.992, 0.9448], ["Si", 0.7453, 0.4879, 0.6927], ["O", 0.3811, 0.9233, 0.9081], ["O", 0.1509, 0.605, 0.9892], ["O", 0.055, 0.0163, 0.4411], ["Ti", 0.1818, 0.4128, 0.5342], ["O", 0.1772, 0.812, 0.7638], ["O", 0.1586, 0.4259, 0.6989], ["Ti", 0.9567, 0.163, 0.7957], ["Ti", 0.5064, 0.4039, 0.7348], ["O", 0.2594, 0.0766, 0.9642], ["O", 0.1976, 0.2095, 0.4441], ["O", 0.917, 0.0087, 0.808], ["O", 0.5694, 0.8267, 0.662], ["O", 0.1225, 0.6086, 0.4148], ["O", 0.874, 0.4673, 0.7139], ["O", 0.7866, 0.8233, 0.8376], ["O", 0.9645, 0.1846, 0.7429], ["Ti", 0.9771, 0.8737, 0.6816], ["Si", 0.1334, 0.1144, 0.9438], ["O", 0.2028, 0.1753, 0.7334], ["O", 0.2664, 0.9888, 0.6682], ["Ti", 0.4625, 0.5458, 0.5288], ["Si", 0.0439, 0.8602, 0.9248], ["Ti", 0.4086, 0.3559, 0.8244], ["O", 0.9098, 0.1658, 0.8935], ["O", 0.6067, 0.469, 0.5302], ["Si", 0.5193, 0.8769, 0.6207], ["O", 0.2628, 0.0753, 0.5805], ["O", 0.5205, 0.289, 0.9499], ["Si", 0.0975, 0.1309, 0.4675], ["Si", 0.0701, 0.1335, 0.7154], ["O", 0.5665, 0.767, 0.7417], ["O", 0.5091, 0.5651, 0.4345], ["O", 0.3177, 0.9803, 0.7513], ["Ti", 0.7302, 0.7386, 0.737], ["O", 0.6133, 0.8576, 0.5855], ["O", 0.5904, 0.9898, 0.9612], ["O", 0.5549, 0.6408, 0.8338], ["O", 0.8113, 0.4744, 0.5742], ["Ti", 0.5368, 0.9764, 0.9107], ["O", 0.3885, 0.7084, 0.788], ["O", 0.9447, 0.4375, 0.4264], ["O", 0.7187, 0.5271, 0.96], ["O", 0.0519, 0.4044, 0.8645], ["O", 0.5725, 0.6003, 0.9068], ["O", 0.8219, 0.4403, 0.5007], ["Ti", 0.0371, 0.2398, 0.8705], ["Ti", 0.9458, 0.3731, 0.4748], ["O", 0.0987, 0.6383, 0.8147], ["Ti", 0.7726, 0.8527, 0.8884], ["O", 0.5831, 0.8239, 0.8845], ["Si", 0.6545, 0.6448, 0.9423], ["Ti", 0.2324, 0.8773, 0.7067], ["O", 0.0905, 0.1815, 0.8239], ["Ti", 0.4965, 0.7313, 0.4522], ["O", 0.4818, 0.9287, 0.8065], ["O", 0.5134, 0.4315, 0.7888], ["Ti", 0.2321, 0.2842, 0.6887], ["Ti", 0.5362, 0.6318, 0.7812], ["Si", 0.072, 0.7188, 0.7761], ["O", 0.3728, 0.7069, 0.8813], ["O", 0.746, 0.6586, 0.5319], ["O", 0.9363, 0.8646, 0.8947], ["O", 0.0054, 0.7678, 0.9595], ["O", 0.6661, 0.7395, 0.4407], ["O", 0.1562, 0.0846, 0.5077], ["Si", 0.8515, 0.882, 0.8004], ["O", 0.2756, 0.443, 0.824], ["Ti", 0.1017, 0.6416, 0.6009]]}, "structure_after_r2scan": {"lattice_angstrom": [[11.106, 0.0, 0.0], [0.0, 11.106, 0.0], [0.0, 0.0, 34.609]], "sites_fractional": [["Si", 0.9773, 0.9744, 0.4042], ["Ge", 0.2628, 0.2678, 0.3992], ["Si", 0.0208, 0.5177, 0.3959], ["Ge", 0.2367, 0.7156, 0.3997], ["Si", 0.5278, 0.9997, 0.4043], ["Ge", 0.7245, 0.2334, 0.4165], ["Si", 0.4675, 0.4781, 0.4011], ["Ge", 0.7563, 0.7778, 0.401], ["Si", 0.1216, 0.3742, 0.358], ["Ge", 0.3819, 0.1148, 0.3651], ["Si", 0.1193, 0.87, 0.3629], ["Ge", 0.3771, 0.6151, 0.3555], ["Si", 0.6212, 0.3659, 0.3636], ["Ge", 0.8713, 0.1322, 0.3654], ["Si", 0.6247, 0.8811, 0.357], ["Ge", 0.8726, 0.6288, 0.3619], ["Si", 0.9986, 0.2448, 0.3217], ["Ge", 0.2462, 0.9985, 0.3232], ["Si", 0.0, 0.7492, 0.3215], ["Ge", 0.244, 0.4959, 0.3181], ["Si", 0.5004, 0.2457, 0.3229], ["Ge", 0.7532, 0.0069, 0.3209], ["Si", 0.5035, 0.7495, 0.3204], ["Ge", 0.7421, 0.4976, 0.3231], ["Si", 0.1223, 0.125, 0.2808], ["Ge", 0.3778, 0.375, 0.2808], ["Si", 0.1223, 0.625, 0.2808], ["Ge", 0.3778, 0.875, 0.2808], ["Si", 0.6223, 0.125, 0.2808], ["Ge", 0.8778, 0.375, 0.2808], ["Si", 0.6223, 0.625, 0.2808], ["Ge", 0.8778, 0.875, 0.2808], ["Si", 0.0027, 0.0, 0.2407], ["Ge", 0.2472, 0.25, 0.2407], ["Si", 0.0027, 0.5, 0.2407], ["Ge", 0.2472, 0.75, 0.2407], ["Si", 0.5027, 0.0, 0.2407], ["Ge", 0.7472, 0.25, 0.2407], ["Si", 0.5027, 0.5, 0.2407], ["Ge", 0.7472, 0.75, 0.2407], ["Si", 0.1223, 0.375, 0.2006], ["Ge", 0.3778, 0.125, 0.2006], ["Si", 0.1223, 0.875, 0.2006], ["Ge", 0.3778, 0.625, 0.2006], ["Si", 0.6223, 0.375, 0.2006], ["Ge", 0.8778, 0.125, 0.2006], ["Si", 0.6223, 0.875, 0.2006], ["Ge", 0.8778, 0.625, 0.2006], ["Si", 0.0027, 0.25, 0.1605], ["Ge", 0.2472, 0.0, 0.1605], ["Si", 0.0027, 0.75, 0.1605], ["Ge", 0.2472, 0.5, 0.1605], ["Si", 0.5027, 0.25, 0.1605], ["Ge", 0.7472, 0.0, 0.1605], ["Si", 0.5027, 0.75, 0.1605], ["Ge", 0.7472, 0.5, 0.1605], ["Si", 0.1223, 0.125, 0.1203], ["Ge", 0.3778, 0.375, 0.1203], ["Si", 0.1223, 0.625, 0.1203], ["Ge", 0.3778, 0.875, 0.1203], ["Si", 0.6223, 0.125, 0.1203], ["Ge", 0.8778, 0.375, 0.1203], ["Si", 0.6223, 0.625, 0.1203], ["Ge", 0.8778, 0.875, 0.1203], ["Si", 0.9991, 0.9985, 0.0772], ["Ge", 0.2498, 0.2451, 0.0802], ["Si", 0.9988, 0.5051, 0.082], ["Ge", 0.2463, 0.7529, 0.0817], ["Si", 0.5003, 0.0111, 0.0811], ["Ge", 0.7391, 0.2485, 0.0778], ["Si", 0.5055, 0.5016, 0.081], ["Ge", 0.7538, 0.7456, 0.0796], ["Si", 0.1116, 0.3702, 0.0458], ["Ge", 0.3936, 0.1433, 0.0364], ["Si", 0.129, 0.8738, 0.0382], ["Ge", 0.3823, 0.6306, 0.044], ["Si", 0.6152, 0.3809, 0.0371], ["Ge", 0.8699, 0.1243, 0.035], ["Si", 0.6133, 0.8707, 0.046], ["Ge", 0.8926, 0.6308, 0.0367], ["Si", 0.9789, 0.278, 0.0017], ["Ge", 0.2832, 0.9881, 0.0037], ["Si", 0.0557, 0.7161, 0.9975], ["Ge", 0.2448, 0.4989, 0.0127], ["Si", 0.4625, 0.3125, 0.9921], ["Ge", 0.709, 0.9982, 0.001], ["Si", 0.4801, 0.7741, 0.0044], ["Ge", 0.7741, 0.4818, 0.0021], ["Ti", 0.0428, 0.5065, 0.7294], ["O", 0.465, 0.6254, 0.6536], ["O", 0.8803, 0.2687, 0.8318], ["O", 0.6944, 0.656, 0.6968], ["O", 0.7215, 0.674, 0.7734], ["Ti", 0.5138, 0.7341, 0.6904], ["O", 0.3662, 0.8021, 0.7011], ["O", 0.9564, 0.8153, 0.7818], ["Si", 0.9889, 0.9345, 0.5869], ["O", 0.1824, 0.8343, 0.9087], ["Si", 0.3865, 0.6715, 0.617], ["O", 0.6879, 0.1273, 0.8233], ["Ti", 0.1316, 0.5035, 0.8216], ["O", 0.51, 0.133, 0.8934], ["O", 0.8692, 0.8312, 0.7044], ["O", 0.1576, 0.1916, 0.9022], ["O", 0.274, 0.9129, 0.8427], ["O", 0.4649, 0.357, 0.8753], ["O", 0.4825, 0.0399, 0.6209], ["O", 0.328, 0.7338, 0.4396], ["Si", 0.7502, 0.5289, 0.534], ["O", 0.4012, 0.8159, 0.6103], ["Si", 0.5431, 0.2715, 0.9034], ["Ti", 0.779, 0.1769, 0.8692], ["O", 0.3242, 0.2607, 0.6461], ["O", 0.7772, 0.7027, 0.6095], ["O", 0.0686, 0.2228, 0.9704], ["O", 0.487, 0.907, 0.4366], ["O", 0.0715, 0.6593, 0.7403], ["O", 0.3682, 0.3802, 0.415], ["O", 0.5666, 0.716, 0.9724], ["O", 0.7573, 0.7546, 0.9286], ["O", 0.064, 0.4438, 0.7779], ["O", 0.956, 0.954, 0.6322], ["O", 0.1254, 0.8185, 0.6816], ["Ti", 0.334, 0.1055, 0.6282], ["O", 0.3799, 0.8662, 0.988], ["O", 0.6859, 0.285, 0.8943], ["Ti", 0.3805, 0.1717, 0.7541], ["O", 0.9787, 0.223, 0.4756], ["O", 0.3699, 0.2257, 0.8031], ["O", 0.8688, 0.8992, 0.5626], ["O", 0.0913, 0.2376, 0.6768], ["O", 0.3953, 0.3233, 0.722], ["O", 0.092, 0.4442, 0.49], ["O", 0.1434, 0.2831, 0.553], ["Si", 0.3053, 0.8542, 0.8843], ["O", 0.7319, 0.0193, 0.8938], ["O", 0.7733, 0.4934, 0.6483], ["O", 0.9784, 0.5931, 0.6233], ["O", 0.4349, 0.6036, 0.5786], ["Ti", 0.3402, 0.9005, 0.7941], ["O", 0.6605, 0.4225, 0.7121], ["O", 0.4826, 0.6973, 0.502], ["O", 0.7539, 0.9355, 0.7695], ["O", 0.0381, 0.0607, 0.5695], ["O", 0.5442, 0.1453, 0.7512], ["Ti", 0.6189, 0.0444, 0.7859], ["O", 0.2457, 0.6437, 0.6246], ["O", 0.3463, 0.3997, 0.9859], ["O", 0.8725, 0.8818, 0.4172], ["O", 0.1324, 0.5611, 0.5589], ["Si", 0.1521, 0.1357, 0.5527], ["O", 0.8805, 0.3714, 0.9848], ["O", 0.0797, 0.8182, 0.5842], ["O", 0.6166, 0.1084, 0.4163], ["O", 0.0671, 0.0198, 0.7128], ["O", 0.4884, 0.5881, 0.7356], ["Ti", 0.7461, 0.7947, 0.5682], ["Si", 0.8366, 0.5688, 0.6143], ["Si", 0.5227, 0.7106, 0.8725], ["O", 0.3402, 0.4573, 0.519], ["O", 0.0491, 0.0042, 0.9431], ["Si", 0.754, 0.5204, 0.6938], ["O", 0.3963, 0.9358, 0.9103], ["O", 0.1496, 0.6076, 0.9873], ["O", 0.0516, 0.0265, 0.4409], ["Ti", 0.1851, 0.4312, 0.5328], ["O", 0.1882, 0.8479, 0.7648], ["O", 0.1691, 0.4583, 0.6985], ["Ti", 0.9649, 0.1802, 0.7981], ["Ti", 0.5182, 0.4274, 0.7373], ["O", 0.258, 0.0794, 0.9622], ["O", 0.1965, 0.217, 0.4425], ["O", 0.9243, 0.0284, 0.8138], ["O", 0.5751, 0.851, 0.659], ["O", 0.1211, 0.6088, 0.4135], ["O", 0.8844, 0.5083, 0.7146], ["O", 0.7903, 0.8367, 0.836], ["O", 0.9727, 0.209, 0.7455], ["Ti", 0.9904, 0.9045, 0.681], ["Si", 0.1333, 0.124, 0.9423], ["O", 0.2115, 0.2067, 0.7334], ["O", 0.2754, 0.0174, 0.6679], ["Ti", 0.4661, 0.5585, 0.5301], ["Si", 0.0501, 0.8709, 0.9239], ["Ti", 0.4169, 0.3673, 0.8246], ["O", 0.9186, 0.1896, 0.8967], ["O", 0.6113, 0.4832, 0.5308], ["Si", 0.5204, 0.8992, 0.6179], ["O", 0.2637, 0.0977, 0.5802], ["O", 0.5197, 0.2892, 0.95], ["Si", 0.0975, 0.1412, 0.467], ["Si", 0.0781, 0.1642, 0.7169], ["O", 0.5768, 0.8081, 0.7396], ["O", 0.5098, 0.5687, 0.4338], ["O", 0.3298, 0.0118, 0.7494], ["Ti", 0.7413, 0.7767, 0.7355], ["O", 0.6122, 0.8774, 0.5821], ["O", 0.6106, 0.0138, 0.9624], ["O", 0.5597, 0.6571, 0.8314], ["O", 0.8138, 0.4941, 0.5749], ["Ti", 0.5505, 0.9878, 0.9111], ["O", 0.3989, 0.7548, 0.7874], ["O", 0.9424, 0.4397, 0.4263], ["O", 0.7167, 0.5351, 0.958], ["O", 0.0686, 0.4267, 0.8635], ["O", 0.5733, 0.6164, 0.9047], ["O", 0.8288, 0.4588, 0.5015], ["Ti", 0.0433, 0.2636, 0.8699], ["Ti", 0.9505, 0.3859, 0.4758], ["O", 0.1157, 0.6678, 0.8149], ["Ti", 0.7835, 0.8626, 0.8872], ["O", 0.5905, 0.8407, 0.8823], ["Si", 0.6576, 0.6556, 0.9405], ["Ti", 0.2457, 0.9054, 0.707], ["O", 0.1013, 0.2007, 0.8241], ["Ti", 0.496, 0.7339, 0.4518], ["O", 0.4936, 0.9677, 0.8059], ["O", 0.5293, 0.4218, 0.7896], ["Ti", 0.2391, 0.3142, 0.6883], ["Ti", 0.5453, 0.6811, 0.7787], ["Si", 0.0866, 0.7498, 0.7769], ["O", 0.3783, 0.7282, 0.8778], ["O", 0.7492, 0.6758, 0.5311], ["O", 0.9475, 0.8694, 0.8918], ["O", 0.0115, 0.7757, 0.9578], ["O", 0.6658, 0.7439, 0.4404], ["O", 0.1607, 0.0979, 0.5068], ["Si", 0.8601, 0.9043, 0.8014], ["O", 0.2913, 0.4669, 0.8206], ["Ti", 0.1067, 0.6619, 0.5989]]}, "definitions": "The barrier for holes is the channel's valence edge less the insulator's, and that for electrons is the insulator's conduction edge less the channel's. By our own rule, the glass's valence edge passes over one filled level for every 20 anions, which in oxides usually puts it 0.2 to 0.7 eV under the highest, and with nitrogen can put it further. Its conduction edge passes over up to as many empty levels that are spread over fewer than ten atoms.", "run_times": ["r²SCAN and HSE06 on the channel's crystal in our DFT code (8 atoms): 40 s on 16 vCPUs (AMD EPYC).", "melt, quench and vibrations of the glass with PET-MAD, 6 runs (105 atoms): 3,016 to 3,149 s each on 4 vCPUs (AMD EPYC).", "r²SCAN relaxation of the glass in our DFT code, 6 runs (105 atoms): 225 to 812 s each on 16 vCPUs (AMD EPYC, Intel Xeon).", "levels of the glass in our DFT code, once with HSE06 and twice with dielectric-dependent PBE0, 6 runs (105 atoms): 251 to 456 s each on 16 vCPUs (AMD EPYC, Intel Xeon).", "melt and quench of the insulator on the channel with PET-MAD, 10 runs (230 atoms): 856 to 1,502 s each on 16 vCPUs (AMD EPYC).", "r²SCAN relaxation of the stack in our DFT code, 10 runs (230 atoms): 197 to 857 s each on 16 vCPUs (AMD EPYC, Intel Xeon)."]}